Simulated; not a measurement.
{"formula": "Rb3PbCr2Cl9", "space_group": "C2", "property": "relaxed structure and formation energy", "method": {"name": "r²SCAN+U+rVV10 (U = 1 eV on Cr)", "program": "our DFT code", "known_error": "On oxides and halides with a U in our tests, it missed measured formation enthalpies by 0.03 eV per atom and volumes by 2% on average. Its competing phases and elements may have used any of our builds. Put on one zero, their energies agreed within 0.13 meV per atom in nine of ten, but about one magnetic run in fifty ended in another state."}, "notes": ["A learned potential took the relaxation's first steps, and DFT finished it. No distortion of lower symmetry was looked for, except any that an order of spins or orbitals brings, so the crystal may be unstable against one.", "The values with spin–orbit coupling rest on a further run, with no atom moved and the spins started along c. All the others leave it out. In our tests on six compounds, our DFT code and VASP differed by 0.01 eV per atom on average in the coupling's effect on the formation energy.", "The hull is built from a list of measured and predicted phases of these elements, in the same method. Most of those were relaxed by a learned potential and then loosely by DFT, which in a few left the potential's cell as it was.", "The energies of the metals with a U, and of O₂, F₂ and Cl₂, each have a shift that is fitted to measured formation enthalpies.", "A label such as Rb1 counts that element's sites, in the structure's order.", "The formation energy is relative to bcc Rb, fcc Pb, Cr's fitted energy and Cl₂'s fitted energy.", "Our list of phases has no other structure of this formula, so none was compared.", "In our tests on five chlorides and bromides, the gap in r²SCAN with a U was up to 1.5 eV too narrow.", "r²SCAN+U+rVV10 can choose the wrong magnetic order, or give one to a crystal that really has none.", "With a U, an order of the d orbitals can distort a crystal far more than it really does."], "caution": "Some of these results are doubtful; see the notes after them.", "values": {"formation_energy_eV_per_atom": -1.722, "energy_above_hull_meV_per_atom": 34, "band_gap_eV": 0.96, "gap_is_direct": false, "least_direct_gap_eV": 0.98, "density_g_per_cm3": 3.53, "volume_Å3_per_atom": 27.78, "magnetic_order": "ferromagnetic", "kind_of_order_is_decided_in_this_method": true, "net_moment_μB_per_formula_unit": 8.0, "formation_energy_with_spin_orbit_eV_per_atom": -1.702, "band_gap_with_spin_orbit_eV": 0.9, "dimensions_of_bonding": 3, "is_polar": true, "nearest_neighbours_Å": {"Cr–Cl": 2.37, "Pb–Cl": 2.74, "Rb–Cl": 3.28}, "neighbours": {"Rb1": "11 Cl at 3.32 to 3.97 Å [1 more Cl at 4.18 Å]", "Rb2": "10 Cl at 3.28 to 4.02 Å [2 more Cl at 4.15 to 4.17 Å]", "Pb": "6 Cl (2 at 2.74, 2 at 2.81 and 2 at 2.92 Å) [PbCl₆ octahedron, angles 84 to 104°]", "Cr": "6 Cl at 2.37 to 2.80 Å [CrCl₆ octahedron, uneven bonds, angles 85 to 96°]", "Cl1": "2 Cr at 2.46 Å (155° apart) and 3 Rb (1 at 3.32 and 2 at 3.71 Å)", "Cl2 and Cl3": "1 Cr at 2.41 to 2.68 Å, 1 Pb at 2.74 to 2.92 Å (Cr–Cl–Pb 165 to 175°) and 4 Rb at 3.44 to 3.97 Å", "Cl4": "1 Cr at 2.41 Å, 1 Pb at 2.81 Å (Cr–Cl–Pb 160°) and 3 Rb (1 at 3.38, 1 at 3.46 and 1 at 4.02 Å)", "Cl5": "2 Cr at 2.37 and 2.80 Å (160° apart) and 3 Rb (1 at 3.28, 1 at 3.42 and 1 at 3.85 Å)"}, "lowest_mixture_of_other_formulas": [{"formula": "RbCrCl3", "space_group": "C2/c", "share_of_atoms": 0.5, "formation_energy_eV_per_atom": -1.752, "structure_is_from": "the Materials Project"}, {"formula": "RbPb2Cl5", "space_group": "P2_1/c", "share_of_atoms": 0.267, "formation_energy_eV_per_atom": -1.628, "structure_is_by_analogy": true}, {"formula": "Rb2CrCl4", "space_group": "Cmce", "share_of_atoms": 0.233, "formation_energy_eV_per_atom": -1.907, "structure_is_from": "the Materials Project"}], "energy_above_that_mixture_meV_per_atom": 34}, "structure": {"cell": {"a": 12.347, "b": 7.498, "c": 9.006, "beta": 91.69}, "sites": [["Rb", "2a", 0, 0, 0], ["Rb", "4c", 0.1602, 0.5195, 0.6634], ["Pb", "2b", 0, 0.0253, 0.5], ["Cr", "4c", 0.1648, 0.5129, 0.1489], ["Cl", "2a", 0, 0.4426, 0], ["Cl", "4c", 0.0745, 0.766, 0.3151], ["Cl", "4c", 0.1122, 0.2999, 0.3333], ["Cl", "4c", 0.1711, 0.0725, 0.7085], ["Cl", "4c", 0.2212, 0.7286, 0.9745]], "relaxed_in": "r²SCAN+U+rVV10 (U = 1 eV on Cr)", "before_relaxation": {"source": "a calculated one from the Alexandria database", "space_group": "P-3m1", "cell": {"a": 7.335, "c": 9.204}, "sites": [["Rb", "1a", 0, 0, 0], ["Rb", "2d", "1/3", "2/3", 0.3119], ["Pb", "1b", 0, 0, 0.5], ["Cr", "2d", "1/3", "2/3", 0.8491], ["Cl", "3e", 0.5, 0, 0], ["Cl", "6i", 0.1761, 0.8239, 0.6904]]}}, "notes_on_the_results": {"notes": ["The crystal's relaxation moved far from the starting structure.", "The crystal's relaxation began in space group P-3m1 with 15 atoms in the primitive cell, and didn't keep that symmetry.", "Through its 6 Cl, Pb shares corners with 6 Cr. Through its 6 Cl, Cr shares corners with 3 Pb and 3 Cr (Cr–Cl–Cr 155 to 160°). That count leaves out Rb.", "The gap depends on the magnetic order: on the k-points of the final runs in r²SCAN+U+rVV10, an order with opposed spins at +2.6 meV per Cr has a gap about 0.4 eV wider than the given order's.", "Occupations of the d shells' natural orbitals, out of 1 for each spin, with U = 1 eV on Cr: Cr, majority 0.99 × 3, 0.95, 0.30 and minority 0.16, 0.09, 0.05, 0.04 × 2.", "The electrons with a U may settle in several states, and this is the lowest that a search found in this cell. The orbitals with a U have less symmetry than the starting structure, and the atoms were free to follow.", "The band gap is indirect, from the zone-boundary point k = (1, 0, −0.5) to a point near k = (0, 0.66, 0.5). At their nearest, the two edges' k-points lie 0.29 Å⁻¹ apart. Both edges of the gap belong to the majority spin. The least direct gap within one spin lies at the zone-boundary point k = (1, 0, −0.5). Here k is in the reciprocal axes of the conventional cell."]}, "run_times": {"relaxation_and_ground_state": ["The learned potential PET-OMat, first guess at the structure, which DFT may not use (15 atoms): 9 s on 4 vCPUs (Intel Xeon).", "Our DFT code, r²SCAN+U+rVV10 single point, 8 runs (15 atoms, spin-polarised): from 15 s to 79 s (both of those: 36 k-points) on 4 vCPUs (Intel Xeon), summing to 6.7 min.", "Our DFT code, r²SCAN+U+rVV10 single point, 19 runs (spin-polarised): from 10 s (15 atoms, 32 k-points, light settings) to 2.1 min (60 atoms, 30 k-points) on 16 vCPUs (Intel Xeon), summing to 9.0 min.", "Our DFT code, r²SCAN+U+rVV10 search for the lowest filling of the orbitals, 3 runs (15 atoms, 9 k-points, spin-polarised, light settings): 31 s to 6.8 min each on 4 vCPUs (Intel Xeon), summing to 7.9 min.", "Our DFT code, r²SCAN+U+rVV10 relaxation, 4 runs (15 atoms, spin-polarised): from 21 s (48 k-points, 2 steps) to 2.1 min (100 k-points, 10 steps) on 16 vCPUs (Intel Xeon), summing to 3.6 min.", "Our DFT code, r²SCAN+U+rVV10 single point with band energies, 4 runs (15 atoms, spin-polarised): from 18 s (36 k-points, bands at 19 k-points) to 64 s (120 k-points, bands at 104 k-points) on 16 vCPUs (Intel Xeon), summing to 2.6 min.", "Our DFT code, r²SCAN+U+rVV10+SOC single point with band energies (15 atoms, 36 k-points, bands at 19 k-points): 34 s on 16 vCPUs (Intel Xeon).", "Together these used 5.2 vCPU-hours."]}}